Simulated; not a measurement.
{"formula": "TmCuGe", "space_group": "P6_3/mmc", "property": "surface energy and work function", "of": {"face": "(1 0 -1 2)", "termination": "CuGe, with 2 Tm at 0.43 Å beneath it as cut"}, "method": {"name": "r²SCAN on a slab", "program": "our DFT code", "known_error": "In our r²SCAN tests, work functions were 0.2 eV too low on average and up to 0.7 (37 faces of 16 crystals), and five elements' mean surface energies within 21% of measurement; compounds' are untested."}, "notes": ["The surface stress is rough: in our test on one face of a metal, it went from 0.8 to 1.9 N/m with the mesh and the thickness.", "The cut breaks 14.1 Tm–Cu (3.02 Å), 14.1 Tm–Ge (3.02 Å), 4.7 Cu–Ge (2.40 Å) and 4.7 Tm–Tm (3.67 Å) bonds per nm², for the two new faces together.", "The slab is bare and stoichiometric. A learned potential (PET-OMat) chose its cut and starting positions, from which r²SCAN relaxed it, with its middle held. A reconstruction may have been missed, and no other thickness was tried.", "The remaining notes are on the crystal's structure and ground state.", "A real form can lie above another if it is made at high pressure or temperature. DFT can also misrank two forms, as r²SCAN puts rutile above anatase, and hcp Co above bcc.", "Tm is calculated as trivalent, with its 4f electrons held in the core, so their moment and levels are left out. Its PAW file is pslibrary's, regenerated with an added f projector that was set by agreement with VASP."], "caution": "The crystal's structure or ground state is in some doubt; see the notes after the results.", "values": {"surface_energy_J_per_m2": 1.32, "work_function_eV": 3.48, "tensile_surface_stress_averaged_over_directions_N_per_m": 1.4, "outer_atoms_move_out_from_slab_middle_A": {"Ge": -0.24, "Cu": -0.67}}, "structure": {"cell": {"a": 4.153, "c": 7.331}, "sites": [["Tm", "2a", 0, 0, 0], ["Cu", "2c", "1/3", "2/3", 0.25], ["Ge", "2d", "1/3", "2/3", 0.75]], "relaxed_in": "r²SCAN", "starting_structure": "a calculated one from the Materials Project", "slab": {"atoms": 30, "thickness_A": 12.8, "surface_cell": {"a": 4.15, "b": 10.27, "gamma": 90.0}}}, "ground_state": {"method": "r²SCAN", "program": "our DFT code", "energy_above_hull_meV_per_atom": 12, "magnetic_order_without_4f_moments": "none"}, "notes_on_the_results": {"notes": ["Relaxing forms new Cu–Ge bonds of 2.66 Å in place of severed ones.", "The remaining notes are on the crystal's structure and ground state.", "The crystal lies 12 meV per atom above another structure of this formula, one built by analogy with a form of ErCuGe, in space group P6_3mc."]}, "run_times": {"this_property": ["The learned potential PET-OMat, first guess at the structure, which DFT may not use (6 atoms): 9 s on 4 vCPUs (AMD EPYC).", "The learned potential PET-OMat, screening and relaxations of candidate slabs, 3 runs (at most 112 atoms): from 26 s (1 face) to 4.4 min (13 faces) on 16 vCPUs (AMD EPYC), summing to 6.8 min.", "Our DFT code, r²SCAN relaxation in a fixed cell, 5 runs (cell with vacuum): from 30 s (30 atoms, 36 k-points, 5 steps) to 73 s (24 atoms, 45 k-points, 6 steps) on 16 vCPUs, summing to 4.2 min.", "Our DFT code, r²SCAN single point, 5 runs: from 31 s (12 atoms, 1,008 k-points) to 96 s (24 atoms, 112 k-points, cell with vacuum) on 16 vCPUs (Intel Xeon), summing to 6.0 min.", "Our DFT code, r²SCAN single point, 4 runs: from 22 s (6 atoms, 1,764 k-points) to 2.8 min (6 atoms, 2,184 k-points) on 4 vCPUs (Intel Xeon), summing to 5.8 min.", "Together these used 4.9 vCPU-hours.", "These runs were for 5 cuts of its faces together."]}}